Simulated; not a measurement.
{"formula": "SrBiF6", "space_group": "R-3m", "property": "magnetic moments under pressure", "method": {"name": "r²SCAN+rVV10, from cells of slightly less and more volume with the shape and atoms relaxed, at 0 K", "program": "dft", "known_error": "In our tests of r²SCAN on three strongly magnetic metals, the net moment's fall with pressure was within 12% of the measured one in two of them, but three times too small in YFe₂, and in 29 crystals whose d ln m/d ln V was 1 or more, another meta-GGA found no magnetic order in half, and typically differed by a factor of two in the rest."}, "notes": ["The values leave out spin–orbit coupling.", "The remaining notes are on the crystal's structure and ground state.", "Without a U, r²SCAN+rVV10 can turn an insulating oxide or halide with moments into a metal.", "r²SCAN+rVV10 can give a metal moments that are too large, or that the real one lacks, and can choose the wrong order."], "caution": "Some of these results are doubtful; see the notes after them.", "structure": {"cell": {"a": 7.329, "c": 7.577}, "sites": [["Sr", "3a", 0, 0, 0], ["Bi", "3b", 0, 0, 0.5], ["F", "18h", 0.1259, 0.8741, 0.685]], "relaxed_in": "r²SCAN+rVV10", "starting_structure": "a calculated one from the Alexandria database"}, "values": {"log_moment_slope_with_log_volume": null, "hydrostatic_bulk_modulus_GPa": null}, "ground_state": {"method": "r²SCAN+rVV10", "program": "dft", "energy_above_hull_meV_per_atom": 149, "magnetic_order": "ferromagnetic", "kind_of_order_is_decided_in_this_method": false}, "notes_on_the_results": {"notes": ["Under pressure the cell's shape doesn't follow smoothly, so the numbers that follow may be far off, and don't count as results. With 2% less and more volume (steps of 0.02 in ln V), and the shape and atoms relaxed, in the same magnetic order, the pressure changes by +1.35 and −1.20 GPa, which is a bulk modulus of 63.5 GPa. Each 1% of volume changes a by 0.37% and c by 0.26%. The integral of the spin density's size, which is 0.12 μB per atom, changes by −2.42% when squeezed and by +1.67% when stretched, so d ln m/d ln V is 1.02. The net moment changes by −0.020 and +0.014 μB per formula unit.", "Its elastic constants didn't settle whether the structure is mechanically stable, and these results are for it with its symmetry kept.", "The remaining notes are on the crystal's structure and ground state.", "The crystal's relaxation began in space group C2/m with 8 atoms in the primitive cell, and ended within 0.03 Å of the higher symmetry of space group R-3m.", "The crystal's strongest bonds, judged by their lengths, formed layers before its relaxation, and now form a three-dimensional network.", "The magnetic order is undecided, since no order with opposed spins was tried.", "By the formula's charges, its Bi has a partly filled s shell, so in the real crystal those ions may split into two valences, and have no moments. In our tests the lowest forms of BaBiO₃, SrBiO₃ and BiO₂ had two Bi sites and no moments."]}, "run_times": {"this_property": ["r²SCAN+rVV10 relaxation in a fixed cell, 9 runs (8 atoms, 810 k-points, spin-polarised): from 16 s (1 step) to 39 s (4 steps) on 16 vCPUs (AMD EPYC), summing to 3.5 min."]}}